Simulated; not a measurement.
{"formula": "LiFe2F6", "space_group": "P4_2/mnm", "property": "Bader charges", "method": {"name": "r²SCAN+U (U = 2.5 eV on Fe), with Bader's analysis of the density", "program": "our DFT code", "known_error": "In our tests on over 100 crystals, our DFT code's and VASP's mean charges of an element differed by 0.01 e in the median, and by about 0.3 e at most, in perchlorates, where our DFT code's match a calculation with all the electrons."}, "notes": ["A Bader charge is not an oxidation state: in a salt it's usually smaller, and in an alloy it also counts how the atoms share the space.", "Our own script averages the atoms' charges, and gives any maximum of the density on a bond between two like atoms of a non-metal or metalloid to those atoms.", "The remaining notes are on the crystal's structure and ground state.", "A measured crystal that otherwise matches it is reported with a distortion to a lower symmetry, which the calculated one lacks.", "A real form can lie above another if it is made at high pressure or temperature. DFT can also misrank two forms, as r²SCAN puts rutile above anatase, and hcp Co above bcc.", "In our tests on five chlorides and bromides, the gap in r²SCAN with a U was up to 1.5 eV too narrow. We have tested no fluoride, whose gap may be several eV too narrow.", "r²SCAN+U can choose the wrong magnetic order, or give one to a crystal that really has none."], "values": {"mean_charges_e": {"Li": 0.92, "Fe": 1.91, "F": -0.79}, "mean_basin_volumes_Å3": {"Li": 2.9, "Fe": 8.2, "F": 13.3}}, "structure": {"cell": {"a": 4.67, "c": 9.103}, "sites": [["Li", "2a", 0, 0, 0], ["Fe", "4e", 0, 0, 0.3373], ["F", "4f", 0.2951, 0.2951, 0], ["F", "8j", 0.2984, 0.2984, 0.3308]], "relaxed_in": "r²SCAN+U (U = 2.5 eV on Fe)", "starting_structure": "a calculated one from the Materials Project"}, "ground_state": {"method": "r²SCAN+U", "program": "our DFT code", "energy_above_hull_meV_per_atom": 14, "magnetic_order": "antiferromagnetic"}, "notes_on_the_results": {"notes": ["The remaining notes are on the crystal's structure and ground state.", "The crystal lies 14 meV per atom above another structure of this formula, a measured one (COD 1000239) in space group P4_2nm."]}, "run_times": {"this_property": ["Our DFT code, r²SCAN+U single point with Bader charges (18 atoms, 192 k-points, spin-polarised): 22 s on 16 vCPUs (AMD EPYC)."]}}